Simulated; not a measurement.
{"formula": "HfCoIn", "space_group": "P-62m", "property": "electric field gradients and quadrupole couplings", "method": {"name": "r²SCAN", "program": "dft", "known_error": "In our tests on 74 crystals, none a known magnet or with a U, 83 quadrupole couplings lay typically 10% from the measured ones, but small ones can be far off, and in four salts with nearly degenerate d orbitals Fe's Mössbauer splittings were mostly 1.6 to 3 times too large."}, "notes": ["The gradients are for atoms at rest. Vzz is the tensor's principal value of largest size. A coupling is the size of eQVzz/h, for the isotope's tabulated quadrupole moment Q (Stone, IAEA, INDC(NDS)-0833, 2021). A site's number counts its element's sites in the structure's order.", "Spin–orbit coupling is left out, which can move the gradients at and beside Hf and In. In our tests it moved some heavy elements' by next to nothing, and Bi's in Bi₂Se₃ by over half.", "The gradients are those of the magnetic state, whose order, uneven filling of the orbitals or slight distortion can give a site a gradient or an asymmetry that the structure's symmetry forbids. Where it makes a site's atoms differ, the largest is given. An NQR line leaves out the hyperfine field of that order, which would split it.", "The remaining notes are on the crystal's structure and ground state.", "r²SCAN puts the magnetic metals Cr, Fe and Co too low in energy beside many of their compounds, so one that has been made can seem unstable, most of all where that element is among its competing phases.", "r²SCAN can give a metal moments that are too large, or that the real one lacks, and can choose the wrong order."], "caution": "Some of these results are doubtful; see the notes after them.", "structure": {"cell": {"a": 7.35, "c": 3.324}, "sites": [["Hf", "3f", 0.3975, 0, 0], ["Co", "1a", 0, 0, 0], ["Co", "2d", "1/3", "2/3", 0.5], ["In", "3g", 0.7311, 0, 0.5]], "relaxed_in": "r²SCAN", "starting_structure": "a calculated one from the Alexandria database"}, "values": {"sites": {"Hf": {"Vzz_1e21_V_per_m2": 9.52, "asymmetry": 0.46, "isotope": "177Hf", "quadrupole_coupling_size_MHz": 776, "highest_NQR_line_MHz": 163}, "Co1": {"Vzz_1e21_V_per_m2": 9.73, "asymmetry": 0.0, "isotope": "59Co", "quadrupole_coupling_size_MHz": 98.8, "highest_NQR_line_MHz": 21.2}, "Co2": {"Vzz_1e21_V_per_m2": 5.72, "asymmetry": 0.0, "isotope": "59Co", "quadrupole_coupling_size_MHz": 58.1, "highest_NQR_line_MHz": 12.5}, "In": {"Vzz_1e21_V_per_m2": 7.37, "asymmetry": 0.21, "Vzz_axis": "along c", "isotope": "115In", "quadrupole_coupling_size_MHz": 138, "highest_NQR_line_MHz": 22.8}}}, "ground_state": {"method": "r²SCAN", "program": "dft", "energy_above_hull_meV_per_atom": 81, "magnetic_order": "ferrimagnetic", "kind_of_order_is_decided_in_this_method": false}, "notes_on_the_results": {"notes": ["By Löwdin's projections, In's p orbital along the axis of Vzz holds 0.79 electrons, and the two across it 0.90 each on average. These counts move charge from anions to cations, so they compare only between sites with like neighbours, and to about 0.03 electron. In our tests an imbalance of under 0.2 electron followed the gradient poorly.", "At Hf, Co1 and Co2, a coarser mesh of k-points may change the gradient by up to a quarter, or by 0.04 × 10²¹ V/m² where it is small.", "The remaining notes are on the crystal's structure and ground state.", "Another structure of this formula, one from Alexandria in space group Cmcm, lies 10 meV per atom below the crystal.", "The magnetic order is undecided, since most of the net moment is that of Co spins, alone or in chains or layers, on which the other spins' couplings largely cancel, and no order was obtained that differs only in that these alternate."]}, "run_times": {"this_property": ["r²SCAN single point with electric field gradients, 2 runs (9 atoms, spin-polarised): 2.5 min (1,425 k-points) and 4.5 min (3,025 k-points) on 16 vCPUs (Intel Xeon).", "r²SCAN single point (9 atoms, 735 k-points, spin-polarised): 43 s on 16 vCPUs (AMD EPYC).", "Together these used 2.1 vCPU-hours."]}}